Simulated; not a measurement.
{"formula": "TmIr2", "space_group": "Fd-3m", "property": "surface energy and work function", "of": {"face": "(1 1 1)", "terminations": ["half a plane of Tm, with Ir at 0.54 Å beneath it as cut", "half a plane of Tm, with 3 Ir at 1.62 Å beneath it as cut"]}, "method": {"name": "r²SCAN on a slab", "program": "our DFT code", "known_error": "In our r²SCAN tests, work functions were 0.2 eV too low on average and up to 0.7 (37 faces of 16 crystals), and five elements' mean surface energies within 21% of measurement; compounds' are untested."}, "notes": ["The surface stress is rough: in our test on one face of a metal, it went from 0.8 to 1.9 N/m with the mesh and the thickness.", "The cut leaves half of one plane on each side, and a face that ends in a whole plane can have very different values.", "The cut breaks 37.2 Tm–Ir (3.10 Å), 12.4 Ir–Ir (2.64 Å) and 8.3 Tm–Tm (3.24 Å) bonds per nm², for the two new faces together.", "The slab's two sides differ, so its energy and stress are their means, and any pair of numbers is in the order of the terminations.", "The slab is bare and stoichiometric. A learned potential (PET-OMat) chose its cut and starting positions, from which r²SCAN relaxed it, with its middle held. A reconstruction may have been missed, and no other thickness was tried.", "The values leave out spin–orbit coupling.", "The remaining notes are on the crystal's structure and ground state.", "A real form can lie above another if it is made at high pressure or temperature. DFT can also misrank two forms, as r²SCAN puts rutile above anatase, and hcp Co above bcc.", "Tm is calculated as trivalent, with its 4f electrons held in the core, so their moment and levels are left out. Its PAW file is pslibrary's, regenerated with an added f projector that was set by agreement with VASP.", "The ground state's values with spin–orbit coupling are our DFT code's without it, plus the changes that VASP finds in r²SCAN, since our DFT code can't add it with our PAW files that hold 4f electrons in the core."], "caution": "The crystal's structure or ground state is in some doubt; see the notes after the results.", "structure": {"origin_choice": 2, "cell": {"a": 7.478}, "sites": [["Tm", "8a", 0.125, 0.125, 0.125], ["Ir", "16d", 0.5, 0.5, 0.5]], "relaxed_in": "r²SCAN", "starting_structure": "a measured one from the Crystallography Open Database", "slab": {"atoms": 48, "thickness_A": 17.3, "surface_cell": {"a": 5.29, "b": 9.16, "gamma": 90.0}}}, "values": {"mean_surface_energy_J_per_m2": 2.26, "work_function_eV": [3.86, 3.24], "mean_tensile_surface_stress_averaged_over_directions_N_per_m": 2.6, "outer_atoms_move_out_from_slab_middle_A": [{"Tm": -0.2}, {"Tm": -0.3}]}, "ground_state": {"method": "r²SCAN", "program": "our DFT code", "energy_above_hull_meV_per_atom": 14, "magnetic_order_without_4f_moments": "none"}, "notes_on_the_results": {"notes": ["Another cut of this face gives 2.3 J/m², as the mean of its two sides.", "Another cut of this face gives 2.27 J/m².", "The remaining notes are on the crystal's structure and ground state.", "The crystal lies 14 meV per atom above another structure of this formula, one from OQMD in space group P6_3/mmc.", "Spin–orbit coupling takes the ground state's density of states at the Fermi level from 0.54 to 0.65 per eV per atom."]}, "run_times": {"this_property": ["The learned potential PET-OMat, first guess at the structure, which DFT may not use (6 atoms): 8 s on 4 vCPUs (Intel Xeon).", "The learned potential PET-OMat, screening and relaxations of candidate slabs, 3 runs (at most 112 atoms): from 40 s (1 face) to 2.0 min (7 faces) on 16 vCPUs, summing to 3.4 min.", "Our DFT code, r²SCAN relaxation in a fixed cell, 6 runs (cell with vacuum): from 31 s (24 atoms, 49 k-points, 5 steps) to 1.7 min (30 atoms, 28 k-points, 6 steps) on 16 vCPUs (AMD EPYC), summing to 7.2 min.", "Our DFT code, r²SCAN single point, 7 runs: from 33 s (24 atoms, 121 k-points, cell with vacuum) to 1.8 min (30 atoms, 66 k-points, cell with vacuum) on 16 vCPUs (AMD EPYC), summing to 8.5 min.", "Our DFT code, r²SCAN single point, 2 runs (6 atoms): 55 s (1,936 k-points) and 91 s (1,914 k-points) on 4 vCPUs (AMD EPYC).", "Our DFT code, r²SCAN relaxation in a fixed cell, 2 runs (cell with vacuum, 6 steps): 2.0 min (60 atoms, 21 k-points) and 2.1 min (48 atoms, 28 k-points) on 16 vCPUs.", "Our DFT code, r²SCAN single point (60 atoms, 44 k-points, cell with vacuum): 7 s on one H100 GPU.", "Our DFT code, r²SCAN single point, 2 runs: 3.5 min (12 atoms, 1,276 k-points) and 5.8 min (48 atoms, 66 k-points, cell with vacuum) on 16 vCPUs (Intel Xeon).", "Our DFT code, r²SCAN single point, 3 runs: from 32 s (6 atoms, 2,178 k-points) to 5.2 min (12 atoms, 1,056 k-points) on 4 vCPUs, summing to 7.5 min.", "Together these used 9.4 vCPU-hours and 7 s of an H100.", "These runs were for 8 cuts of its faces together."]}}